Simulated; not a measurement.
{"formula": "Ba2Cu2SbO6", "space_group": "C2/m", "property": "plasma frequency and Fermi velocity", "method": {"name": "r²SCAN+U (U = 3 eV on Cu)", "program": "The DFT code and BoltzTraP2 26.3.1", "known_error": "In our tests on 28 metals, its plasma frequencies missed the measured ones by 13% in the median and were mostly too high, most of all in the magnets Fe and FeSn, at 1.7 and 2.6 times the measured."}, "notes": ["BoltzTraP2 interpolated the bands from 952 irreducible k-points. The sums over the Fermi surface are at 300 K, without spin–orbit coupling. The plasma frequency is Drude's, unscreened. All electrons are taken to have one mean free path λ, which isn't calculated. Correlations that make electrons heavier are left out.", "These figures depend on the U, and this method can leave a real Mott insulator metallic.", "These are the figures of the magnetic order that is given, and can change much with that order.", "The remaining notes are on the crystal's structure and ground state.", "r²SCAN+U can choose the wrong magnetic order, or give one to a crystal that really has none.", "With a U, an order of the d orbitals can distort a crystal far more than it really does."], "caution": "Some of these results are doubtful; see the notes after them.", "structure": {"cell": {"a": 10.343, "b": 5.808, "c": 6.253, "beta": 120.5}, "sites": [["Ba", "4i", 0.222, 0, 0.6885], ["Cu", "4i", 0.4305, 0, 0.2552], ["Sb", "2a", 0, 0, 0], ["O", "4i", 0.2199, 0, 0.1296], ["O", "8j", 0.0393, 0.2325, 0.2637]], "relaxed_in": "r²SCAN+U (U = 3 eV on Cu)", "starting_structure": "a calculated one from the Alexandria database"}, "values": {"plasma_frequency_eV": 1.29, "rms_fermi_velocity_1e5_m_per_s": 1.73, "resistivity_times_mean_free_path_1e-16_ohm_m2": 51.9, "lowest_plasma_frequency_eV": 0.31, "highest_plasma_frequency_eV": 2.15, "resistivity_times_mean_free_path_along_best_axis_1e-16_ohm_m2": 18.9, "resistivity_times_mean_free_path_along_worst_axis_1e-16_ohm_m2": 796, "spin_polarisation_of_current_percent": -100}, "ground_state": {"method": "r²SCAN+U", "program": "dft", "energy_above_hull_meV_per_atom": 69, "magnetic_order": "ferromagnetic", "kind_of_order_is_decided_in_this_method": false}, "notes_on_the_results": {"notes": ["The plasma frequency is 2.15 eV along b, 0.54 along a and 0.31 normal to the ab plane, with a root mean square of 1.29.", "The resistivity times λ is 18.9 × 10⁻¹⁶ Ω m² along b, 269 at 3° from a and 796 at 3° from the normal to the ab plane, with a harmonic mean of 51.9.", "The mean plasma frequency is 0.00 eV for the majority spin and 1.29 eV for the minority spin, which add in squares. In these sums the two spins have 0.00 and 0.32 states per eV and atom. With one relaxation time, the current's spin polarisation is 100%, in favour of the minority spin.", "Its free electrons move almost only along one direction. Such a metal often opens a gap by a Peierls distortion, which needs a larger cell or less symmetry than the relaxation allows.", "The remaining notes are on the crystal's structure and ground state.", "The crystal's relaxation moved far from the starting structure.", "The crystal's relaxation began in space group R-3m with 11 atoms in the primitive cell, and didn't keep that symmetry.", "The magnetic order is undecided, since the lowest states are too close to rank with confidence.", "The ground state's Fermi level lies about 0.3 eV above a gap of about 0.4 eV, with 1 electron between them for every 11 atoms, and about 0.4 eV below a gap of about 0.8 eV, with 1 hole between them for every 11 atoms.", "The crystal comes out as a metal with its U, which suits insulators: a U favours moments, and an order of charges or orbitals that would open a gap can be missed."]}, "run_times": {"this_property": ["r²SCAN+U single point with band energies, 6 runs (11 atoms, 560 k-points, spin-polarised): from 24 s (bands at 129 k-points) to 43 s (bands at 320 k-points) on 16 vCPUs, summing to 3.3 min.", "BoltzTraP2, band interpolation and Boltzmann transport, 3 runs (11 atoms, 2 bands): from 2 s (129 irreducible k-points) to 5 s (952 irreducible k-points) on 4 vCPUs (AMD EPYC), summing to 9 s.", "Together these used 53 vCPU-minutes."]}}